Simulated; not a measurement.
{"formula": "CaCuAu", "space_group": "P-6m2", "property": "plasma frequency and Fermi velocity", "method": {"name": "r²SCAN", "program": "The DFT code and BoltzTraP2 26.3.1", "known_error": "In our tests on 28 metals, its plasma frequencies missed the measured ones by 13% in the median and were mostly too high, most of all in the magnets Fe and FeSn, at 1.7 and 2.6 times the measured."}, "notes": ["BoltzTraP2 interpolated the bands from 624 irreducible k-points. The sums over the Fermi surface are at 300 K, without spin–orbit coupling. The plasma frequency is Drude's, unscreened. All electrons are taken to have one mean free path λ, which isn't calculated. Correlations that make electrons heavier are left out."], "values": {"plasma_frequency_eV": 5.9, "rms_fermi_velocity_1e5_m_per_s": 9.01, "resistivity_times_mean_free_path_1e-16_ohm_m2": 13.1, "lowest_plasma_frequency_eV": 4.75, "highest_plasma_frequency_eV": 6.39, "resistivity_times_mean_free_path_along_best_axis_1e-16_ohm_m2": 11.2, "resistivity_times_mean_free_path_along_worst_axis_1e-16_ohm_m2": 19.4}, "structure": {"cell": {"a": 4.395, "c": 3.763}, "sites": [["Ca", "1a", 0, 0, 0], ["Cu", "1d", "1/3", "2/3", 0.5], ["Au", "1f", "2/3", "1/3", 0.5]], "relaxed_in": "r²SCAN", "starting_structure": "a calculated one from the Alexandria database"}, "ground_state": {"method": "r²SCAN", "program": "dft", "energy_above_hull_meV_per_atom": 83, "magnetic_order": "none"}, "notes_on_the_results": {"notes": ["The plasma frequency is 6.39 eV in the ab plane and 4.75 along c, with a root mean square of 5.90. On their own k-mesh, these sums have 0.34 states per eV and atom at the Fermi level.", "The resistivity times λ is 11.2 × 10⁻¹⁶ Ω m² in the ab plane and 19.4 along c, with a harmonic mean of 13.1."]}, "run_times": {"this_property": ["r²SCAN single point with band energies, 5 runs (3 atoms, 891 k-points): from 14 s (bands at 320 k-points) to 22 s (bands at 270 k-points) on 4 vCPUs (Intel Xeon), summing to 91 s.", "BoltzTraP2, band interpolation and Boltzmann transport, 3 runs (3 atoms, 3 bands): from 6 s (112 irreducible k-points) to 10 s (624 irreducible k-points) on 4 vCPUs (AMD EPYC), summing to 22 s.", "Together these used 7.5 vCPU-minutes."]}}